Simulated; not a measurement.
{"conductor": "TiSi2 (C54)", "space_group": "Fddd", "boundary": "(011) twin boundary", "disorientation_deg": 88, "guest": "F as an interstitial", "series": ["The resistance that guests add to the (011) twin boundary of TiSi2 (C54)", "The resistance that F adds to conductors' grain boundaries"], "method": "Landauer transmission at zero bias between two semi-infinite perfect crystals, from plane-wave PAW DFT in our DFT code, in r²SCAN, PBEsol and LAK (the meta-GGA of Lebeda, Aschebrock and Kümmel), all on one structure. The junction's potential comes from a slab of 99 atoms, with about 15 Å or more of each crystal, k-points that span 38 Å or more, a Gaussian smearing of 0.1 eV and no search for lower electronic states. The program then solved that slab again with Fermi–Dirac occupations at 300 K, on k-points that it chose for an error of 1% in the resistance (448 inequivalent ones in r²SCAN, where the table of runs counts the first run's). Each crystal's potential comes from a bulk run of its own. The plane waves fade out smoothly around 570 eV in r²SCAN, 510 eV in PBEsol and 570 eV in LAK. The conductance per area, G, is averaged over the electrons' energies at 300 K, with the atoms at rest, and is summed over 1,172 inequivalent k-points in r²SCAN, which the program refined. With G₁ and G₂ the perfect crystals' ballistic conductances, the specific resistance is 1/G − (1/G₁ + 1/G₂)/2, a formula that takes the arriving electrons' directions to be randomised. 1 fΩ m² is 10⁻¹⁵ Ω m². Those sizes and methods are of the cell with 3.53 guests per nm². The clean boundary has the same cutoffs, in its own repeat.", "structure_found_by": "The clean boundary is flat, ordered and at 0 K. 1,394 trials on interatomic potentials, ranked by the learned potential PET-MAD, proposed its forms, at the crystal's own composition. r²SCAN relaxed the best in a periodic bicrystal, whose boundaries are about 12 Å apart, and this is the lowest that ended soundly, or the simplest that ties with it. It was then set between two perfect crystals at r²SCAN's lattice, which were held at the offset of that bicrystal's grains, and r²SCAN relaxed the 19 Å between them again, in a slab with about 7 Å or more of each. At 0.88 guests per nm², a learned potential proposed the guest's sites, r²SCAN relaxed 6 of them, and the lowest sound one was taken. Each denser cell starts from that site in a smaller repeat, with no new search, so it needn't be the lowest form at its coverage, and whether it would form wasn't calculated. Every cell was relaxed as a bicrystal with guests at one of its two boundaries, whose grains could part and slide, and then between perfect crystals as the clean one was. The guests are an ordered array, and not a random one. The dilute guest had no moment over 0.1 μB, so no cell has spin.", "tests": "On 15 ordered grain boundaries in 11 conductors, 25 Å of each crystal in the slab changed the resistance by at most 0.5%. Relaxing a region about 10 Å thicker around each of those boundaries changed its resistance by at most 2%. As a second code, SIESTA with TBtrans repeated 200 of our smaller ordered boundaries in PBEsol, on the same structures and by the same formula. Of those, 95 had a guest, and 183 were drawn at random. It gave no result on 2 more. Our DFT code's whole resistance differed from SIESTA's by a median 1.3%, and by at most 20%. In seven null tests, in which the guest was the host's own atom in a shaken supercell, the resistance came within 1.5% of the clean boundary's, and our margin for a real change is twice that. Without the refined run, what the guests add in the main method moved by a median 0.2% of the clean boundary's resistance, and by at most 3%, in 51 cells of 19 cases. A null test at copper's coherent twin was then 3.6% off, so without that run the margin is 7% at a boundary that reflects under a tenth.", "lab_check": "We found no usable measurement of what a known amount of an impurity adds to a boundary's resistance. On elemental metals' clean boundaries this method missed its lab check, as in earlier studies, since real polycrystals resisted up to several times as much.", "the_dilute_site": {"about": "In r²SCAN, PBEsol and RPBE, on r²SCAN's structures, scaled to each method's lattice, at a fixed length and at 0 K. A negative energy favours the boundary over the guest's lowest such site in the bulk. In 20 tests, twice the area moved such an energy by about 0.04 eV on average (3 to 6% of the mean size), and by 0.2 eV at most. The lab check above isn't of these energies.", "sort": "an added atom", "distance_from_the_boundary's_plane_A": 0.64, "segregation_energy_eV": {"r²SCAN": -1.11, "PBEsol": -1.21, "RPBE": -1.12}}, "by_coverage": [{"guests_per_nm2": 0.88, "guests'_spacing_along_their_rows_and_between_those_A": [11.2, 10.1], "doubts": ["Some of these results are doubtful; see the notes after them."], "results": {"r²SCAN": {"specific_resistance_fOhm_m2": 1.1, "conductance_per_fOhm_m2": 0.3663, "perfect_crystal's_ballistic_conductance_per_fOhm_m2": 0.612, "percent_of_channels_reflected": 40.1, "program's_estimate_of_the_k_sum's_error_in_the_conductance_percent": 0.8}, "PBEsol": {"specific_resistance_fOhm_m2": 1.06, "conductance_per_fOhm_m2": 0.3707, "perfect_crystal's_ballistic_conductance_per_fOhm_m2": 0.611, "percent_of_channels_reflected": 39.4, "program's_estimate_of_the_k_sum's_error_in_the_conductance_percent": 0.8}, "LAK": {"specific_resistance_fOhm_m2": 1.08, "conductance_per_fOhm_m2": 0.3699, "perfect_crystal's_ballistic_conductance_per_fOhm_m2": 0.615, "percent_of_channels_reflected": 39.9, "program's_estimate_of_the_k_sum's_error_in_the_conductance_percent": 0.8}}, "clean_boundary's_specific_resistance_fOhm_m2": {"r²SCAN": 0.823, "PBEsol": 0.778, "LAK": 0.81}, "added_resistance_fOhm_m2": {"r²SCAN": 0.272, "PBEsol": 0.284, "LAK": 0.268}, "added_as_percent_of_the_clean": {"r²SCAN": 33, "PBEsol": 36, "LAK": 33}, "agreement": "All 3 methods with a value have it raise the resistance, by 33% to 36%.", "in_r²SCAN": {"guest's_neighbours_within_1.25_times_its_shortest_bonds_A": {"Si": [1.81], "Ti": [2.02, 2.06]}, "widening_over_the_clean_boundary_A": 0.05, "grains'_slide_from_the_start_A": 0.02, "largest_change_in_a_distance_under_3.5_A_from_the_start_A": 0.01, "guest's_Bader_charge_e": -0.94}, "notes_on_the_results": {"doubts": ["In r²SCAN and LAK this cell or the clean one lacks the second, refined self-consistent run, so their difference is less sure."]}}, {"guests_per_nm2": 3.53, "guests'_spacing_along_their_rows_and_between_those_A": [4.8, 5.9], "results": {"r²SCAN": {"specific_resistance_fOhm_m2": 2.1, "conductance_per_fOhm_m2": 0.2681, "perfect_crystal's_ballistic_conductance_per_fOhm_m2": 0.612, "percent_of_channels_reflected": 56.2, "program's_estimate_of_the_k_sum's_error_in_the_conductance_percent": 0.7}, "PBEsol": {"specific_resistance_fOhm_m2": 2.07, "conductance_per_fOhm_m2": 0.27, "perfect_crystal's_ballistic_conductance_per_fOhm_m2": 0.612, "percent_of_channels_reflected": 55.9, "program's_estimate_of_the_k_sum's_error_in_the_conductance_percent": 0.7}, "LAK": {"specific_resistance_fOhm_m2": 2.06, "conductance_per_fOhm_m2": 0.2712, "perfect_crystal's_ballistic_conductance_per_fOhm_m2": 0.616, "percent_of_channels_reflected": 56.0, "program's_estimate_of_the_k_sum's_error_in_the_conductance_percent": 0.7}}, "clean_boundary's_specific_resistance_fOhm_m2": {"r²SCAN": 0.823, "PBEsol": 0.778, "LAK": 0.81}, "added_resistance_fOhm_m2": {"r²SCAN": 1.27, "PBEsol": 1.29, "LAK": 1.25}, "added_as_percent_of_the_clean": {"r²SCAN": 155, "PBEsol": 166, "LAK": 155}, "agreement": "All 3 methods with a value have it raise the resistance, by 155% to 166%.", "in_r²SCAN": {"guest's_neighbours_within_1.25_times_its_shortest_bonds_A": {"Si": [1.82], "Ti": [2.04, 2.09]}, "widening_over_the_clean_boundary_A": 0.19, "grains'_slide_from_the_start_A": 0.15, "largest_change_in_a_distance_under_3.5_A_from_the_start_A": 0.19, "guest's_Bader_charge_e": -0.95}}], "the_boundary": {"about": "In r²SCAN, for the clean boundary in the periodic bicrystal. A bond joins unlike atoms within 3.47 Å. An atom is disturbed if its neighbours lie, as a root mean square, over a tenth of the shortest bond from their places in either grain.", "lattice_constants_A": [4.779, 8.228, 8.521], "energy_J_m2": 0.273, "excess_volume_A3_per_A2": 0.12, "repeat's_area_A2": 28.3, "the_boundary's_plane_is": "a mirror", "disturbed_atoms_per_nm2": 35.3, "net_bonds_missing_per_nm2": 0.0, "shortest_distances_A": {"bicrystal": {"Si–Si": 2.31, "Si–Ti": 2.48, "Ti–Ti": 3.18}, "bulk": {"Si–Si": 2.52, "Si–Ti": 2.55, "Ti–Ti": 3.19}}}, "structure_at_3.53_guests_per_nm2": {"guest's_place_among_the_atoms_between_counted_from_0": 20, "repeat_in_the_plane_A": [[4.7789, 0.0, 0.0], [0.0, 5.9227, 0.0]], "lower_crystal": {"fills_the_heights_below_A": 2.538, "vectors_A": [[-4.7789, 0.0, 0.0], [0.0, -5.9227, 0.0], [2.3894, 2.8576, 2.9596]], "atoms_A": [["Ti", 4.178, 1.483, 5.978], ["Ti", 2.984, 1.586, 3.019], ["Si", 1.789, 0.761, -0.903], ["Si", 1.789, 2.619, 1.021], ["Si", 2.984, -0.343, 1.021], ["Si", 2.984, 3.515, 5.016]]}, "atoms_between_A": [["Ti", 1.788, 4.548, 3.021], ["Ti", 2.985, 1.585, 3.02], ["Si", 4.177, 5.475, 3.982], ["Si", 0.595, 2.516, 3.984], ["Si", 2.987, 3.514, 5.014], ["Si", 1.784, 0.551, 5.012], ["Ti", 0.594, 4.441, 5.976], ["Ti", 4.18, 1.482, 5.979], ["Si", 2.985, 5.366, 6.933], ["Si", 1.795, 2.414, 6.942], ["Si", 0.612, 0.458, 7.951], ["Si", 4.181, 3.406, 7.969], ["Ti", 1.784, 4.35, 8.948], ["Ti", 2.992, 1.386, 8.955], ["Si", 4.206, 5.242, 9.833], ["Si", 0.605, 2.303, 9.934], ["Si", 3.014, 3.282, 10.829], ["Si", 1.732, 0.345, 10.851], ["Ti", 0.652, 4.147, 11.893], ["Ti", 4.119, 1.311, 11.925], ["F", 3.948, 5.295, 12.693], ["Si", 2.597, 2.974, 13.177], ["Si", 1.641, 0.452, 13.216], ["Si", 0.331, 2.316, 14.098], ["Si", 4.002, 5.132, 14.503], ["Ti", 1.651, 4.361, 15.07], ["Ti", 2.838, 1.374, 15.229], ["Si", 0.491, 0.523, 16.122], ["Si", 4.044, 3.334, 16.179], ["Si", 2.829, 5.358, 17.174], ["Si", 1.656, 2.437, 17.187], ["Ti", 0.444, 4.46, 18.118], ["Ti", 4.027, 1.479, 18.131], ["Si", 2.842, 3.519, 19.102], ["Si", 1.63, 0.563, 19.089], ["Si", 4.03, 5.484, 20.124], ["Si", 0.442, 2.524, 20.124], ["Ti", 2.834, 1.593, 21.084], ["Ti", 1.635, 4.557, 21.082]], "upper_crystal": {"fills_the_heights_above_A": 21.566, "vectors_A": [[4.7789, 0.0, 0.0], [0.0, 5.9227, 0.0], [-2.3894, -2.8576, 2.9596]], "atoms_A": [["Ti", 2.833, 1.595, 21.085], ["Ti", 4.028, 1.491, 18.125], ["Si", 5.222, 2.316, 14.204], ["Si", 5.222, 0.459, 16.128], ["Si", 4.028, 3.42, 16.128], ["Si", 4.028, -0.438, 20.123]]}}, "run_times": ["r²SCAN relaxation between two leads, in our DFT code, 3 runs (66 to 265 atoms): 9 to 36 s each on one H200.", "r²SCAN relaxation of a bicrystal and its third vector, in our DFT code, 2 runs (192 to 193 atoms): 16 s each on one H200.", "transmission in our DFT code, with no result as it passed its time limit, 2 runs: 7,204 s each on one H200.", "r²SCAN transmission in our DFT code, in which at least one calculation stopped for want of memory (393 atoms): 939 s on 32 vCPUs (AMD EPYC).", "r²SCAN transmission in our DFT code, 3 runs (98 to 393 atoms): 134 to 828 s each on one H200.", "PBEsol transmission in our DFT code, 3 runs (98 to 393 atoms): 108 to 5,637 s each on one H200.", "LAK transmission in our DFT code, in which at least one calculation stopped for want of memory (393 atoms): 687 s on 32 vCPUs (AMD EPYC).", "LAK transmission in our DFT code, 3 runs (98 to 393 atoms): 135 to 761 s each on one H200.", "r²SCAN relaxation of a bicrystal and its third vector, in our DFT code, 2 runs (48 to 49 atoms): 22 to 48 s each on 16 vCPUs (AMD EPYC)."]}